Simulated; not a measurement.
{"material": "amorphous Y₃₄Hf₃₃Si₃₃ oxide", "family": "amorphous high-κ oxides", "design": {"base": "Hf", "second": "Y", "second_percent": 34, "third": "Si", "third_percent": 33, "fourth": null, "fourth_percent": 0, "nitrogen": 0}, "nominal_atomic_percent": {"Hf": 11.66, "O": 64.66, "Si": 11.66, "Y": 12.01}, "method": "The learned potential PET-MAD-S 1.6 cooled 6 melts of about 100 atoms (starting temperature 4000 to 4500 K) at 87 to 99 K/ps, with its pressure corrected to DFT's, to 45% of their starting temperature, and then to 300 K in a few ps. r²SCAN+rVV10 then relaxed each glass's atoms and volume at 0 K. Springs kept the hot anions from pairing. So fast a quench leaves more disorder than a real glass has, and the composition may really crystallise or unmix. VASP then calculated the cells in r²SCAN+rVV10 at one k-point, without spin. A cell counts as relaxed if no force is over 0.15 eV/Å. A learned potential proposes how the ions follow a strain or a field, and directions in which it slides are pinned. That can leave one cell's modulus a fifth too high. The moduli are Voigt's averages, an upper bound. Neighbours are counted within 1.32 times the cation's usual distance to its three nearest anions, and their means are over the cations. The mean bond length averages each kind of bond's median. The formation energy is from the elements' crystals and molecules, whose runs had their own cutoff and k-meshes, with no correction. The electrons' responses are plain r²SCAN's. The spectrum is of independent electrons on a finer mesh, with the empty bands raised by HSE06's shift. Tauc's line is fitted where α is 30,000 to 200,000 per cm, and no gap is given where it ends well below the cells' lowest transitions. The index is at 633 nm, from ε∞ in a finite field, with that spectrum's dispersion.", "check_against_measurements": {"summary": "Against measurements on dense films and bulk glasses of oxides and oxynitrides, this method's mean error, and its root-mean-square error in a change, were: density 1% low and 5% (45 cases); Young's modulus 18% low and 21% (29 cases); index 1% high and 3% (34 cases); dielectric constant κ 3% low and 37% (76 cases); Tauc gap 13% low and 23% (31 cases, and 1 with no value). Over amorphous materials of all sorts, they were 1% high and 2% for 50 bond lengths, and 1% high and 13% for 53 coordination numbers. No formation energy or thermal conductivity was compared.", "properties": {"density": {"bar": "met", "least_change_taken_as_resolved": "12%"}, "Young's modulus": {"bar": "missed, with an error in a change of 21% (23% among films), against a bar of 11% and 64% for predicting no change", "least_change_taken_as_resolved": "26%"}, "refractive index": {"bar": "missed, with an error in a change of 4.1% among films, against a bar of 3.5% and 19% for predicting no change", "least_change_taken_as_resolved": "7%"}, "dielectric constant κ": {"bar": "missed, with an error in a change of 37% (45% among films), against a bar of 15% and 90% for predicting no change", "least_change_taken_as_resolved": "57%"}, "Tauc gap": {"bar": "missed, with an error in a change of 23%, against a bar of 9% and 39% for predicting no change", "least_change_taken_as_resolved": "26%"}, "mean bond length": {"bar": "missed, with an error in a change of 2.7% among films, against a bar of 2% and 22% for predicting no change", "least_change_taken_as_resolved": "4%"}, "mean coordination number": {"bar": "missed, with an error in a change of 13% (15% among films), against a bar of 10% and 69% for predicting no change", "least_change_taken_as_resolved": "17%"}}}, "density_g_per_cm3": {"mean": 5.624, "standard_error": 0.056, "cells": 6}, "youngs_modulus_gpa": {"mean": 104.224, "standard_error": 2.906, "cells": 6}, "refractive_index": {"mean": 1.853, "standard_error": 0.012, "cells": 4}, "static_dielectric_constant": {"mean": 12.513, "standard_error": 0.426, "cells": 4}, "tauc_gap_ev": {"mean": 5.903, "standard_error": 0.068, "cells": 4}, "mean_coordination": {"mean": 5.557, "standard_error": 0.067, "cells": 6}, "mean_bond_length_angstrom": {"mean": 2.071, "standard_error": 0.005, "cells": 6}, "formation_energy_ev_per_atom": {"mean": -3.517, "standard_error": 0.005, "cells": 6}, "reuss_lower_bound_on_youngs_modulus_gpa": 94.496, "neighbours": {"Hf": {"O": {"number": 6.114, "median_distance_angstrom": 2.101}}, "O": {"Hf": {"number": 1.103, "median_distance_angstrom": 2.101}, "Si": {"number": 0.722, "median_distance_angstrom": 1.629}, "Y": {"number": 1.211, "median_distance_angstrom": 2.306}}, "Si": {"O": {"number": 4.0, "median_distance_angstrom": 1.629}}, "Y": {"O": {"number": 6.528, "median_distance_angstrom": 2.306}}}, "spectrum": {"note": "Near and below the gap it includes the defect states that so fast a quench leaves.", "photon_energy_ev": [4.9, 5.4, 5.9, 6.4, 6.9, 7.4, 7.9, 8.4, 8.9], "epsilon_2": [0.0, 0.003, 0.049, 0.251, 0.89, 1.795, 2.916, 3.624, 3.877]}, "notes_on_the_results": {"remarks": ["HSE06's highest filled and lowest empty levels at Γ, which may be a defect's, lie 5.20, 5.30, 5.86, 5.14 eV apart in the cells. It puts the six levels on each side of the gap 1.13 eV further apart, on average, than r²SCAN does.", "Tauc's line is fitted to the cells' mean r²SCAN spectrum of independent electrons, raised by that much, where α is 30,000 to 200,000 cm⁻¹. α first reaches 10,000 cm⁻¹ at 6.05 eV and 100,000 cm⁻¹ at 6.80 eV.", "The cells' own indices are 1.877, 1.832, 1.834, 1.869, and those cells' mean density is 5.642 g/cm³."]}, "run_times": ["melt and quench on the learned potential PET-MAD-S 1.6 (with VASP's single points, to correct its pressure), 6 runs (96 to 102 atoms): 6,607 to 10,353 s each on 4 vCPUs (AMD EPYC).", "r²SCAN+rVV10 relaxation in VASP, 6 runs (96 to 102 atoms): 234 to 477 s each on 16 vCPUs (AMD EPYC, Intel Xeon).", "r²SCAN response to a field in VASP, 4 runs (96 to 102 atoms): 892 to 1,740 s each on 16 vCPUs (AMD EPYC, Intel Xeon).", "r²SCAN+rVV10 force constants in VASP, 4 runs (96 to 102 atoms): 483 to 1,546 s each on 16 vCPUs (AMD EPYC, Intel Xeon).", "r²SCAN+rVV10 elastic constants in VASP, 6 runs (96 to 102 atoms): 704 to 1,409 s each on 16 vCPUs (AMD EPYC, Intel Xeon).", "HSE06 levels in VASP, 4 runs (96 to 102 atoms): 180 to 244 s each on 16 vCPUs (AMD EPYC, Intel Xeon).", "r²SCAN optical spectrum in VASP, 4 runs (96 to 102 atoms): 384 to 739 s each on 16 vCPUs (AMD EPYC)."]}